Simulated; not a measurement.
{"conductor": "TiSi2 (C54)", "space_group": "Fddd", "boundary": "(113) twin boundary", "disorientation_deg": 69, "guest": "Sn in place of Si", "series": ["The resistance that guests add to the (113) twin boundary of TiSi2 (C54)", "The resistance that Sn adds to conductors' grain boundaries"], "method": "Landauer transmission at zero bias between two semi-infinite perfect crystals, from plane-wave PAW DFT in our DFT code, in r²SCAN, PBEsol and LAK (the meta-GGA of Lebeda, Aschebrock and Kümmel), all on one structure. The junction's potential comes from a slab of 128 atoms, with about 15 Å or more of each crystal, k-points that span 38 Å or more, a Gaussian smearing of 0.1 eV and no search for lower electronic states. Each crystal's potential comes from a bulk run of its own. The plane waves fade out smoothly around 360 eV in r²SCAN, 330 eV in PBEsol and 570 eV in LAK. The conductance per area, G, is averaged over the electrons' energies at 300 K, with the atoms at rest, and is summed over 794 inequivalent k-points in r²SCAN, which the program refined. With G₁ and G₂ the perfect crystals' ballistic conductances, the specific resistance is 1/G − (1/G₁ + 1/G₂)/2, a formula that takes the arriving electrons' directions to be randomised. 1 fΩ m² is 10⁻¹⁵ Ω m². Those sizes and methods are of the cell with 2.79 guests per nm². The clean boundary has the same cutoffs, in its own repeat.", "structure_found_by": "The clean boundary is flat, ordered and at 0 K. 7,218 trials on interatomic potentials, ranked by the learned potential PET-MAD, proposed its forms, at the crystal's own composition. r²SCAN relaxed the best in a periodic bicrystal, whose boundaries are about 14 Å apart, and this is the lowest that ended soundly, or the simplest that ties with it. It was then set between two perfect crystals at r²SCAN's lattice, which were held at the offset of that bicrystal's grains, and r²SCAN relaxed the 20 Å between them again, in a slab with about 7 Å or more of each. At 1.4 guests per nm², a learned potential proposed the guest's sites, r²SCAN relaxed 7 of them, and the lowest sound one was taken. Each denser cell starts from that site in a smaller repeat, with no new search, so it needn't be the lowest form at its coverage, and whether it would form wasn't calculated. Every cell was relaxed as a bicrystal with guests at one of its two boundaries, whose grains could part and slide, and then between perfect crystals as the clean one was. The guests are an ordered array, and not a random one. The dilute guest had no moment over 0.1 μB, so no cell has spin.", "tests": "On 15 ordered grain boundaries in 11 conductors, 25 Å of each crystal in the slab changed the resistance by at most 0.5%. Relaxing a region about 10 Å thicker around each of those boundaries changed its resistance by at most 2%. As a second code, SIESTA with TBtrans repeated 200 of our smaller ordered boundaries in PBEsol, on the same structures and by the same formula. Of those, 95 had a guest, and 183 were drawn at random. It gave no result on 2 more. Our DFT code's whole resistance differed from SIESTA's by a median 1.3%, and by at most 20%. In seven null tests, in which the guest was the host's own atom in a shaken supercell, the resistance came within 1.5% of the clean boundary's, and our margin for a real change is twice that. Without the refined run, what the guests add in the main method moved by a median 0.2% of the clean boundary's resistance, and by at most 3%, in 51 cells of 19 cases. A null test at copper's coherent twin was then 3.6% off, so without that run the margin is 7% at a boundary that reflects under a tenth.", "lab_check": "We found no usable measurement of what a known amount of an impurity adds to a boundary's resistance. On elemental metals' clean boundaries this method missed its lab check, as in earlier studies, since real polycrystals resisted up to several times as much.", "the_dilute_site": {"about": "In r²SCAN, PBEsol and RPBE, on r²SCAN's structures, scaled to each method's lattice, at a fixed length and at 0 K. A negative energy favours the boundary over the guest's lowest such site in the bulk. In 20 tests, twice the area moved such an energy by about 0.04 eV on average (3 to 6% of the mean size), and by 0.2 eV at most. The lab check above isn't of these energies.", "sort": "in place of Si", "distance_from_the_boundary's_plane_A": 0.82, "segregation_energy_eV": {"r²SCAN": -1.06, "PBEsol": -1.04, "RPBE": -1.02}}, "by_coverage": [{"guests_per_nm2": 1.4, "guests'_spacing_along_their_rows_and_between_those_A": [8.3, 8.6], "doubts": ["Some of these results are doubtful; see the notes after them."], "results": {"r²SCAN": {"specific_resistance_fOhm_m2": 1.76, "conductance_per_fOhm_m2": 0.292, "perfect_crystal's_ballistic_conductance_per_fOhm_m2": 0.601, "percent_of_channels_reflected": 51.4, "program's_estimate_of_the_k_sum's_error_in_the_conductance_percent": 0.7}, "PBEsol": {"specific_resistance_fOhm_m2": 1.76, "conductance_per_fOhm_m2": 0.2919, "perfect_crystal's_ballistic_conductance_per_fOhm_m2": 0.6, "percent_of_channels_reflected": 51.4, "program's_estimate_of_the_k_sum's_error_in_the_conductance_percent": 0.7}, "LAK": {"specific_resistance_fOhm_m2": 1.74, "conductance_per_fOhm_m2": 0.2943, "perfect_crystal's_ballistic_conductance_per_fOhm_m2": 0.604, "percent_of_channels_reflected": 51.3, "program's_estimate_of_the_k_sum's_error_in_the_conductance_percent": 0.7}}, "clean_boundary's_specific_resistance_fOhm_m2": {"r²SCAN": 1.67, "PBEsol": 1.66, "LAK": 1.66}, "added_resistance_fOhm_m2": {"r²SCAN": 0.09, "PBEsol": 0.1, "LAK": 0.08}, "added_as_percent_of_the_clean": {"r²SCAN": 5, "PBEsol": 6, "LAK": 5}, "agreement": "All 3 methods with a value have it raise the resistance, by 5% to 6%.", "in_r²SCAN": {"guest's_neighbours_within_1.25_times_its_shortest_bonds_A": {"Si": [2.8, 2.81, 2.89, 2.94, 2.95, 3.0, 3.04, 3.17, 3.46], "Ti": [2.81, 2.86, 2.9, 2.93, 3.02]}, "widening_over_the_clean_boundary_A": 0.06, "grains'_slide_from_the_start_A": 0.05, "largest_change_in_a_distance_under_3.5_A_from_the_start_A": 0.05, "guest's_Bader_charge_e": -0.1}, "notes_on_the_results": {"doubts": ["In r²SCAN and PBEsol and LAK this cell or the clean one lacks the second, refined self-consistent run, so their difference is less sure."]}}, {"guests_per_nm2": 2.79, "guests'_spacing_along_their_rows_and_between_those_A": [4.8, 7.5], "doubts": ["Some of these results are doubtful; see the notes after them."], "results": {"r²SCAN": {"specific_resistance_fOhm_m2": 1.91, "conductance_per_fOhm_m2": 0.2796, "perfect_crystal's_ballistic_conductance_per_fOhm_m2": 0.6, "percent_of_channels_reflected": 53.4, "program's_estimate_of_the_k_sum's_error_in_the_conductance_percent": 0.7}, "PBEsol": {"specific_resistance_fOhm_m2": 1.9, "conductance_per_fOhm_m2": 0.2801, "perfect_crystal's_ballistic_conductance_per_fOhm_m2": 0.6, "percent_of_channels_reflected": 53.3, "program's_estimate_of_the_k_sum's_error_in_the_conductance_percent": 0.7}, "LAK": {"specific_resistance_fOhm_m2": 1.88, "conductance_per_fOhm_m2": 0.2829, "perfect_crystal's_ballistic_conductance_per_fOhm_m2": 0.604, "percent_of_channels_reflected": 53.2, "program's_estimate_of_the_k_sum's_error_in_the_conductance_percent": 0.7}}, "clean_boundary's_specific_resistance_fOhm_m2": {"r²SCAN": 1.67, "PBEsol": 1.66, "LAK": 1.66}, "added_resistance_fOhm_m2": {"r²SCAN": 0.24, "PBEsol": 0.25, "LAK": 0.22}, "added_as_percent_of_the_clean": {"r²SCAN": 14, "PBEsol": 15, "LAK": 13}, "agreement": "All 3 methods with a value have it raise the resistance, by 13% to 15%.", "in_r²SCAN": {"guest's_neighbours_within_1.25_times_its_shortest_bonds_A": {"Si": [2.72, 2.8, 2.86, 2.93, 2.96, 2.99, 3.11, 3.14], "Ti": [2.8, 2.85, 2.88, 2.95, 3.03]}, "widening_over_the_clean_boundary_A": 0.12, "grains'_slide_from_the_start_A": 0.13, "largest_change_in_a_distance_under_3.5_A_from_the_start_A": 0.23, "guest's_Bader_charge_e": -0.1}, "notes_on_the_results": {"doubts": ["In r²SCAN and PBEsol and LAK this cell or the clean one lacks the second, refined self-consistent run, so their difference is less sure."]}}], "the_boundary": {"about": "In r²SCAN, for the clean boundary in the periodic bicrystal. A bond joins unlike atoms within 3.47 Å. An atom is disturbed if its neighbours lie, as a root mean square, over a tenth of the shortest bond from their places in either grain.", "lattice_constants_A": [4.779, 8.228, 8.521], "energy_J_m2": 1.369, "excess_volume_A3_per_A2": 0.21, "repeat's_area_A2": 35.8, "the_boundary's_plane_is": "no mirror or glide plane", "disturbed_atoms_per_nm2": 33.5, "net_bonds_missing_per_nm2": 5.6, "shortest_distances_A": {"bicrystal": {"Si–Si": 2.27, "Si–Ti": 2.44, "Ti–Ti": 3.12}, "bulk": {"Si–Si": 2.52, "Si–Ti": 2.55, "Ti–Ti": 3.19}}}, "structure_at_2.79_guests_per_nm2": {"guest's_place_among_the_atoms_between_counted_from_0": 27, "repeat_in_the_plane_A": [[4.7576, 0.0, 0.0], [-1.1574, 7.5218, 0.0]], "lower_crystal": {"fills_the_heights_below_A": 4.009, "vectors_A": [[-4.7576, 0.0, 0.0], [1.1574, -7.5218, 0.0], [-2.3574, 3.4055, 2.3408]], "atoms_A": [["Ti", 4.756, 3.459, 8.984], ["Ti", 5.934, 2.963, 6.058], ["Si", 8.269, 1.913, 2.751], ["Si", 5.957, 3.02, 3.512], ["Si", 8.336, 1.814, 5.268], ["Si", 3.533, 4.112, 6.848]]}, "atoms_between_A": [["Ti", 3.556, 4.17, 4.298], ["Si", 1.134, 0.705, 4.504], ["Si", 1.155, 5.318, 5.089], ["Si", 3.576, 1.811, 5.257], ["Si", 3.602, 6.426, 5.849], ["Ti", 1.178, 2.962, 6.055], ["Ti", 2.358, 0.048, 6.641], ["Si", 3.535, 4.112, 6.847], ["Si", -0.047, 1.198, 7.425], ["Si", 1.226, 5.212, 7.612], ["Si", 2.405, 2.31, 8.18], ["Ti", 3.579, 6.367, 8.389], ["Ti", 0.001, 3.451, 8.991], ["Si", 2.334, 0.003, 9.189], ["Si", 2.358, 4.618, 9.796], ["Si", 0.026, 1.077, 9.94], ["Si", 0.047, 5.723, 10.503], ["Ti", 2.362, 2.265, 10.716], ["Ti", 2.389, 6.829, 11.368], ["Si", -0.026, 3.434, 11.551], ["Si", 1.187, 0.47, 12.133], ["Si", 2.544, 4.395, 12.423], ["Si", 3.715, 1.521, 12.65], ["Ti", 0.071, 5.62, 13.004], ["Ti", 1.145, 2.734, 13.779], ["Si", 2.507, 6.412, 13.835], ["Si", 3.488, 1.656, 14.926], ["Sn", 1.154, 0.268, 15.114], ["Si", 1.127, 4.893, 15.185], ["Ti", 3.502, 4.043, 15.653], ["Ti", 2.395, 6.817, 16.371], ["Si", 1.154, 2.779, 16.489], ["Si", -0.027, 5.674, 17.182], ["Si", 3.449, 1.665, 17.351], ["Si", 2.321, 4.515, 17.89], ["Ti", 1.101, 0.539, 18.048], ["Ti", -0.036, 3.42, 18.68], ["Si", 2.359, 6.872, 18.885], ["Si", 2.326, 2.269, 19.49], ["Si", -0.089, 5.767, 19.673], ["Si", -0.104, 1.16, 20.222], ["Ti", 2.314, 4.631, 20.439], ["Ti", 2.298, 0.011, 21.018], ["Si", -0.037, 3.469, 21.226], ["Si", 3.537, 6.384, 21.819], ["Si", 2.272, 2.366, 21.994], ["Si", 1.091, 5.272, 22.572], ["Ti", -0.085, 1.219, 22.769], ["Ti", 3.494, 4.128, 23.359], ["Si", 2.317, 0.07, 23.566], ["Si", 1.135, 2.976, 24.157], ["Si", 3.471, 6.487, 24.327]], "upper_crystal": {"fills_the_heights_above_A": 24.619, "vectors_A": [[4.7576, 0.0, 0.0], [-1.1574, 7.5218, 0.0], [2.3574, -3.4055, 2.3408]], "atoms_A": [["Ti", -1.263, 4.127, 23.361], ["Ti", -2.442, 4.623, 20.435], ["Si", -4.777, 5.672, 17.128], ["Si", -2.464, 4.566, 17.889], ["Si", -4.843, 5.772, 19.645], ["Si", -0.041, 3.474, 21.225]]}}, "run_times": ["r²SCAN relaxation between two leads, in our DFT code (88 atoms): 13 s on one H200.", "r²SCAN relaxation of a bicrystal and its third vector, in our DFT code, 2 runs (144 atoms): 179 to 223 s each on 32 vCPUs (AMD EPYC 9755, Intel Xeon).", "r²SCAN relaxation between two leads, in our DFT code, 2 runs (88 to 176 atoms): 83 to 161 s each on 32 vCPUs (AMD EPYC 9755).", "r²SCAN transmission in our DFT code, 3 runs (128 to 256 atoms): 1,171 to 2,075 s each on 32 vCPUs (AMD EPYC, AMD EPYC 9755).", "PBEsol transmission in our DFT code, 3 runs (128 to 256 atoms): 1,000 to 2,640 s each on 32 vCPUs (AMD EPYC, AMD EPYC 9755).", "LAK transmission in our DFT code, 3 runs (128 to 256 atoms): 1,952 to 3,249 s each on 32 vCPUs (AMD EPYC, AMD EPYC 9755, Intel Xeon).", "r²SCAN relaxation of a bicrystal and its third vector, in our DFT code, 2 runs (72 atoms): 75 to 104 s each on 16 vCPUs (Intel Xeon, Intel Xeon 6975P-C)."]}